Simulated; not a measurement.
{"formula": "Sc6BiSb3As2", "space_group": "C2/m", "property": "relaxed structure and formation energy", "method": {"name": "r²SCAN", "program": "dft", "known_error": "On compounds other than oxides and halides in our tests, it missed measured formation enthalpies by 0.06 eV per atom and volumes by 1.6% on average. Its competing phases and elements may have used any of our builds. Put on one zero, their energies agreed within 0.13 meV per atom in nine of ten, but about one magnetic run in fifty ended in another state."}, "notes": ["A learned potential took the relaxation's first steps, and DFT finished it. No distortion of lower symmetry was looked for, except any that an order of spins or orbitals brings, so the crystal may be unstable against one.", "The values with spin–orbit coupling rest on a further run, with no atom moved. All the others leave it out.", "The hull is built from a list of measured and predicted phases of these elements, in the same method. Most of those were relaxed by a learned potential and then loosely by DFT, which in a few left the potential's cell as it was.", "In our tests the cohesive energies of 22 transition metals missed by 0.4 eV per atom on average, and a compound carries its elements' errors in proportion.", "Without spin–orbit coupling, which lowers free atoms of Tl, Pb, Bi and Po, the cohesive energy is too high.", "The states at the Fermi level are averaged over about 0.1 eV.", "A label such as Sc1 counts that element's sites, in the structure's order.", "Our list of phases has no other structure of this formula, so none was compared."], "structure": {"cell": {"a": 17.773, "b": 4.061, "c": 8.202, "beta": 103.38}, "sites": [["Sc", "4i", 0.1723, 0, 0.5732], ["Sc", "4i", 0.1717, 0, 0.1012], ["Sc", "4i", 0.4918, 0, 0.7405], ["Bi", "2a", 0, 0, 0], ["Sb", "2c", 0, 0, 0.5], ["Sb", "4i", 0.3371, 0, 0.1682], ["As", "4i", 0.3313, 0, 0.6638]], "relaxed_in": "r²SCAN", "before_relaxation": {"source": "a calculated one from the Alexandria database", "space_group": "C2/m", "cell": {"a": 17.792, "b": 4.067, "c": 8.208, "beta": 103.08}, "sites": [["Sc", "4i", 0.1722, 0, 0.5728], ["Sc", "4i", 0.1729, 0, 0.1026], ["Sc", "4i", 0.4905, 0, 0.7392], ["Bi", "2a", 0, 0, 0], ["Sb", "2c", 0, 0, 0.5], ["Sb", "4i", 0.3385, 0, 0.1682], ["As", "4i", 0.3308, 0, 0.6638]]}}, "values": {"formation_energy_eV_per_atom": -1.202, "energy_above_hull_meV_per_atom": 32, "cohesive_energy_eV_per_atom": 4.52, "band_gap_eV": 0.0, "states_at_fermi_level_per_eV_per_atom": 0.16, "unenhanced_sommerfeld_coefficient_mJ_per_K2_per_mol_of_atoms": 0.37, "density_g_per_cm3": 5.73, "volume_Å3_per_atom": 24.0, "magnetic_order": "none", "formation_energy_with_spin_orbit_eV_per_atom": -1.202, "band_gap_with_spin_orbit_eV": 0.0, "states_at_fermi_level_with_spin_orbit_per_eV_per_atom": 0.16, "dimensions_of_bonding": 3, "is_polar": false, "nearest_neighbours_Å": {"Sc–As": 2.75, "Sc–Sb": 2.86, "Sc–Bi": 2.92}, "neighbours": {"Sc1": "3 As (1 at 2.75 and 2 at 2.80 Å) and 3 Sb (2 at 2.97 and 1 at 2.98 Å)", "Sc2": "2 As at 2.81 Å, 3 Sb (1 at 2.86 and 2 at 2.98 Å) and 1 Bi at 2.97 Å", "Sc3": "1 As at 2.78 Å, 3 Sb (2 at 2.86 and 1 at 2.96 Å) and 2 Bi at 2.92 Å", "Bi": "6 Sc (4 at 2.92 and 2 at 2.97 Å) [octahedron, angles 85 to 95°]", "Sb1": "6 Sc (4 at 2.86 and 2 at 2.98 Å) [octahedron, angles 86 to 94°]", "Sb2": "6 Sc at 2.86 to 2.98 Å [octahedron, angles 85 to 94°]", "As": "6 Sc at 2.75 to 2.81 Å [AsSc₆ octahedron]"}, "shortest_distances_of_other_pairs_Å": {"Sc–Sc": 3.84}, "lowest_mixture_of_other_formulas": [{"formula": "ScAs", "space_group": "Fm-3m", "share_of_atoms": 0.333, "formation_energy_eV_per_atom": -1.593, "structure_is_from": "the Materials Project"}, {"formula": "ScSb", "space_group": "Fm-3m", "share_of_atoms": 0.333, "formation_energy_eV_per_atom": -1.121, "structure_is_from": "the Materials Project"}, {"formula": "Sc2BiSb", "space_group": "P6_3/mmc", "share_of_atoms": 0.333, "formation_energy_eV_per_atom": -0.99, "structure_is_by_analogy": true}], "energy_above_that_mixture_meV_per_atom": 32}, "notes_on_the_results": {"notes": ["Through its 3 As, Sc1 shares edges with 3 Sc, and corners with 9 Sc (Sc–As–Sc 90 to 178°). Through its 2 As, Sc2 shares an edge with 1 Sc, and corners with 8 Sc (Sc–As–Sc 90 to 178°). Through its 1 As, Sc3 shares corners with 5 Sc (Sc–As–Sc 91 to 177°). That count leaves out Bi and Sb.", "The formation energy is relative to hcp Sc (ferromagnetic in r²SCAN, unlike the real metal; the moments lower that metal by about 40 meV per Sc atom), rhombohedral Bi, rhombohedral Sb and black As (not its usual form).", "No lower state came from starting with parallel spins."]}, "run_times": {"relaxation_and_ground_state": ["The learned potential PET-MAD, first guess at the structure, which DFT may not use (12 atoms): 15 s on 4 vCPUs (AMD EPYC).", "r²SCAN single point, 2 runs (12 atoms): 19 s (36 k-points, spin-polarised) and 19 s (135 k-points, light settings) on 4 vCPUs (AMD EPYC).", "r²SCAN single point, 3 runs (12 atoms): from 9 s to 14 s (both of those: 135 k-points, spin-polarised, light settings) on 16 vCPUs (AMD EPYC), summing to 35 s.", "r²SCAN relaxation (12 atoms, 162 k-points, 4 steps): 17 s on 16 vCPUs (AMD EPYC).", "r²SCAN single point with band energies (12 atoms, 160 k-points, bands at 225 k-points): 18 s on 16 vCPUs (AMD EPYC).", "r²SCAN single point with density of states (12 atoms, 80 k-points, 640-point k-mesh for the density of states): 17 s on 16 vCPUs (AMD EPYC).", "r²SCAN+SOC single point with density of states (12 atoms, 80 k-points, 640-point k-mesh for the density of states): 52 s on 16 vCPUs (AMD EPYC).", "Together these used 41 vCPU-minutes."]}}